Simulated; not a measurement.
{"formula": "Ca4YO(BO3)3", "space_group": "Cm", "property": "spin–orbit splittings at the band edges", "method": {"name": "r²SCAN with spin–orbit coupling", "program": "dft", "known_error": "In our tests on 11 semiconductors with no atom heavier than tellurium, r²SCAN's split-off energies were typically 5% under the measured ones (in Carrier and Wei, arXiv:cond-mat/0403409), while its gaps are usually too narrow, and its spin splittings have had only one test against measurement (Sakano et al., arXiv:1205.3005)."}, "notes": ["The bands, and so the gap, were made self-consistent with spin–orbit coupling, with no atom moved.", "The remaining notes are on the crystal's structure and ground state.", "The gap in r²SCAN is typically 20 to 30% too narrow, by our tests."], "structure": {"cell": {"a": 8.056, "b": 15.989, "c": 3.524, "beta": 101.22}, "sites": [["Ca", "4b", 0, 0.1121, 0], ["Ca", "4b", 0.1206, 0.317, 0.326], ["Y", "2a", 0.3615, 0, 0.6756], ["B", "2a", 0.7316, 0, 0.3722], ["B", "4b", 0.3081, 0.194, 0.7538], ["O", "2a", 0.1898, 0, 0.0958], ["O", "2a", 0.557, 0, 0.2762], ["O", "4b", 0.1494, 0.1729, 0.5569], ["O", "4b", 0.3179, 0.4254, 0.4201], ["O", "4b", 0.3297, 0.2684, 0.9514], ["O", "4b", 0.4442, 0.1411, 0.7492]], "relaxed_in": "r²SCAN", "starting_structure": "a calculated one from the Materials Project"}, "values": {"r²SCAN_gap_without_the_coupling_eV": 5.14, "r²SCAN_gap_with_the_coupling_eV": 5.14, "valence_top_at": "Γ", "conduction_bottom_at": "Γ", "valence_spin_splitting_meV": 0, "valence_spin_splitting_coefficient_α_eV_Å": "under 0.05", "conduction_spin_splitting_meV": 0, "conduction_spin_splitting_coefficient_α_eV_Å": "under 0.05"}, "ground_state": {"method": "r²SCAN", "program": "dft", "energy_above_hull_meV_per_atom": 2, "magnetic_order": "none"}, "notes_on_the_results": {"notes": ["Without the coupling, neither edge is a threefold level that lies clear of the other bands, so no split-off energy is given.", "Spins at the valence edge: the band's two branches lie within 1 meV of each other. Near Γ they have no splitting that is linear in k, or one with a coefficient under 0.05 eV Å. The fit gives about 0.008, which is too small to be resolved here.", "Spins at the conduction edge: the band's two branches lie within 1 meV of each other. Near Γ they have no splitting that is linear in k, or one with a coefficient under 0.05 eV Å."]}, "run_times": {"this_property": ["r²SCAN+SOC single point with band energies (18 atoms, 48 k-points, with a search for the band edges over many further k-points): 56 s on 16 vCPUs (AMD EPYC)."]}}